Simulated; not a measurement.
{"formula": "AuInSe2", "space_group": "P-42_1m", "property": "one free layer's structure and bands, and the energy to peel it off the crystal", "method": {"name": "r²SCAN+rVV10, with HSE06 for the gap that is marked so", "program": "dft", "known_error": "In our tests its exfoliation energies lay within the wide scatter of measurements for three crystals and 35% under the one measurement for a fourth, the gaps of 11 monolayers were on average a fifth narrower than tunnelling spectra give on a substrate (which itself narrows them), and the ionisation energies of three dichalcogenides were within 0.15 eV of the usual values on a substrate, so that with the narrow gaps their affinities came out 0.4 to 0.6 eV too large, while wide-gap BN's ionisation energy was 1.5 eV too small. Those tests were all without HSE06."}, "notes": ["The layer's other figures leave out spin–orbit coupling.", "The layer was relaxed with about 14 Å of vacuum between its images, keeping its symmetry, and wasn't tested for distortions or unstable vibrations. Its cell is converged to about 0.3% by its stress, with any steps made between relaxations in fixed cells.", "The space group and the ground state are the bulk crystal's, as are the sizes of the errors in the later notes, though their warnings about the method hold for the layer too.", "The remaining notes are on the crystal's structure and ground state.", "The gap in r²SCAN+rVV10 is typically 20 to 30% too narrow, by our tests.", "With spin–orbit coupling a gap in r²SCAN+rVV10 is usually too narrow, so it needn't be nearer the real one than the gap without."], "caution": "Some of these results are doubtful; see the notes after them.", "structure": {"free_layer": {"layer_group_in_its_standard_setting": "p-42_1m", "cell": {"a": 5.806, "b": 5.806, "gamma": 90.0}, "columns": ["element", "x", "y", "height_Å"], "atoms": [["Au", 0.0, 0.5, -1.824], ["Au", 0.5, 0.0, 1.824], ["In", 0.0, 0.0, 0.0], ["In", 0.5, 0.5, 0.0], ["Se", 0.2924, 0.7924, -1.646], ["Se", 0.7076, 0.2076, -1.646], ["Se", 0.2076, 0.2924, 1.646], ["Se", 0.7924, 0.7076, 1.646]], "relaxed_in": "r²SCAN+rVV10"}, "bulk_crystal": {"cell": {"a": 5.818, "c": 6.338}, "sites": [["Au", "2c", 0, 0.5, 0.3031], ["In", "2a", 0, 0, 0], ["Se", "4e", 0.2077, 0.7077, 0.742]], "relaxed_in": "r²SCAN+rVV10", "starting_structure": "a calculated one from the Alexandria database"}}, "values": {"exfoliation_energy_meV_per_Å2": 22.4, "exfoliation_energy_meV_per_atom": 95, "layer_band_gap_eV": 2.57, "layer_gap_is_direct": false, "layer_least_direct_gap_eV": 2.78, "layer_valence_top_at": "a point 0.6 of the way from Γ to M", "layer_conduction_bottom_at": "Γ", "layer_band_gap_hse06_eV": 3.14, "layer_band_gap_with_spin_orbit_eV": 2.47, "layer_ionisation_energy_eV": 6.39, "layer_electron_affinity_eV": 3.82, "layer_magnetic_order": "none", "layer_thickness_between_outermost_nuclei_Å": 3.65, "layer_strain_when_freed_percent": -0.2, "layer_spacing_in_the_crystal_Å": 6.34, "shortest_contact_between_layers_Å": 3.26}, "ground_state": {"method": "r²SCAN+rVV10", "program": "dft", "energy_above_hull_meV_per_atom": 23, "magnetic_order": "none"}, "notes_on_the_results": {"notes": ["Where the edges lie is less sure than the gap, since other valleys may come close.", "In HSE06, by the DFT code, at the same positions and without spin–orbit coupling, the layer's gap is 3.14 eV, indirect by 0.23 eV. The crystal's gap in HSE06 is 2.40 eV.", "In the DFT code's r²SCAN+rVV10, the layer's gap is 2.47 eV with spin–orbit coupling and 2.57 eV without.", "The shortest contact between the crystal's layers is Au–Se, which may be partly a chemical bond, unlike those in the van der Waals crystals of our tests.", "The remaining notes are on the crystal's structure and ground state.", "Another structure of this formula, one from OQMD in space group I-42m, lies 7 meV per atom below the crystal."]}, "run_times": {"this_property": ["r²SCAN+rVV10 single point, 9 runs (8 atoms): from 9 s to 18 s (both of those: 80 k-points) on 4 vCPUs (AMD EPYC), summing to 1.9 min.", "r²SCAN+rVV10 relaxation in a fixed cell, 3 runs (8 atoms, 16 k-points, cell with vacuum): from 18 s (5 steps) to 22 s (6 steps) on 4 vCPUs (AMD EPYC), summing to 59 s.", "r²SCAN+rVV10 single point with band energies, 2 runs (8 atoms, 16 k-points, bands at 31 k-points, cell with vacuum): 8 to 10 s each on 16 vCPUs (AMD EPYC).", "r²SCAN+rVV10 single point with band energies, 10 runs (8 atoms, 16 k-points, cell with vacuum): from 12 s (bands at 6 k-points) to 33 s (bands at 30 k-points) on 4 vCPUs (AMD EPYC), summing to 3.4 min.", "HSE06 single point with band energies, 2 runs (8 atoms): 21 s (54 k-points, bands at 3 k-points) and 27 s (16 k-points, bands at 4 k-points, cell with vacuum) on 16 vCPUs (AMD EPYC).", "r²SCAN+rVV10+SOC single point with band energies (8 atoms, 16 k-points, bands at 14 k-points, cell with vacuum): 22 s on 16 vCPUs (AMD EPYC).", "Together these used 48 vCPU-minutes."]}}